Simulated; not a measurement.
{"formula": "Ba2Sr2Bi2S", "space_group": "I4/mmm", "property": "orbital make-up of the electronic states", "method": {"name": "r²SCAN+rVV10, with Löwdin's projections of the states", "program": "our DFT code", "known_error": "In our tests on 61 crystals, our DFT code and VASP agreed within 0.05 eV on a centre and 1 point on a share nine times in ten, but another choice of orbitals often changes a share by 10 to 60% of itself, and typically moves a centre by 0.1 eV, or by 0.3 for an early metal's d and 0.7 for a metal's p."}, "notes": ["Our DFT code projects the states on free atoms' orbitals, made orthogonal by Löwdin's method, and our own script averages over energy, so counts and shares are approximate.", "A shell's centre is the mean energy of the middle 80% of its filled states, over all its element's atoms, and its marks are the means around their 10% and 90% points. Its count includes its share of the bonds, so a formally empty shell has one too.", "Energies are from the valence-band top, and states are counted down to −17 eV. A shell may have gaps between its marks, so its centre is a mean and needn't be a level. Weight in a distant band can pull a mark far out, and the centre too.", "The shares of the highest filled and the lowest empty state are means over any states that are degenerate with them. Those within 0.3 eV can differ, since a flatter band nearby can outweigh that state.", "The rest of the states lies in shells that aren't named, such as most elements' outer s, or in no orbital, as between the atoms. Most metals' empty p shells aren't projected on, so their neighbours' counts and shares take in part of that weight.", "The empty d shells of Ba and Sr are projected on for the shares, and not for the counts.", "The d shells of Ba and Sr are wide enough to take in part of the neighbours' states, so their weight in the filled states can be too high.", "These states are calculated without spin–orbit coupling, which would split Ba 5p and Bi 6p, and could mix or swap the make-up of the band edges.", "The remaining notes are on the crystal's structure and ground state.", "The ground state's two gaps alone don't show whether spin–orbit coupling has inverted the bands.", "Without spin–orbit coupling, the gap in r²SCAN+rVV10 of a compound of Pb, Bi or Po can be far wider than the real one, as it is in PbTe and Bi₂Te₃.", "With spin–orbit coupling a gap in r²SCAN+rVV10 is usually too narrow, unless the bands are inverted, so it needn't be nearer the real one than the gap without."], "values": {"filled_shells": {"Ba 5p": {"electrons_per_atom": 6.0, "centre_eV": -13.96, "lower_mark_eV": -14.1, "upper_mark_eV": -13.7}, "Bi 6s": {"electrons_per_atom": 1.8, "centre_eV": -9.51, "lower_mark_eV": -9.6, "upper_mark_eV": -9.4}, "Bi 6p": {"electrons_per_atom": 4.9, "centre_eV": -0.97, "lower_mark_eV": -1.6, "upper_mark_eV": -0.4}, "S 3p": {"electrons_per_atom": 5.4, "centre_eV": -3.51, "lower_mark_eV": -4.1, "upper_mark_eV": -2.6}}, "shares_within_0.3_eV_of_the_valence_band_top_percent": {"Bi 6p": 78, "Ba 5d": 11, "S 3p": 3, "Sr 4d": 2, "the rest": 5}, "shares_within_0.3_eV_of_the_conduction_band_bottom_percent": {"Ba 5d": 78, "Sr 4d": 11, "Bi 6p": 5, "the rest": 6}, "shares_of_the_highest_filled_state_percent": {"Bi 6p": 78, "Ba 5d": 12, "S 3p": 7, "Bi 6s": 1, "the rest": 3}, "shares_of_the_lowest_empty_state_percent": {"Ba 5d": 80, "Sr 4d": 15, "the rest": 6}}, "structure": {"cell": {"a": 5.515, "c": 18.292}, "sites": [["Ba", "4e", 0, 0, 0.1749], ["Sr", "4c", 0, 0.5, 0], ["Bi", "4e", 0, 0, 0.3694], ["S", "2a", 0, 0, 0]], "relaxed_in": "r²SCAN+rVV10", "starting_structure": "a calculated one from the Alexandria database"}, "ground_state": {"method": "r²SCAN+rVV10", "program": "our DFT code", "energy_above_hull_meV_per_atom": 17, "magnetic_order": "none"}, "notes_on_the_results": {"notes": ["The highest energy at which Ba 5p holds most of the states is −13.85 eV, and the next band begins 0.75 eV above that."]}, "run_times": {"this_property": ["Our DFT code, r²SCAN+rVV10 single point with density of states, 2 runs (7 atoms, 6×6×6 k-mesh, 11×11×11 k-mesh for the density of states): 23 to 26 s each on 16 vCPUs (AMD EPYC).", "Of these, the runs added for the analysis of the shells (methods run: r²SCAN+rVV10) used 6.1 vCPU-minutes.", "Of these, the runs added for the analysis of the band edges (methods run: r²SCAN+rVV10) used 6.9 vCPU-minutes.", "A calculation may also rest on runs that weren't added for it."]}}